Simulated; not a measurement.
{"formula": "AuInSe2", "space_group": "I-42m", "property": "effective masses", "method": {"name": "r²SCAN+rVV10 without spin–orbit coupling or phonons, as the bare bands' conductivity masses, averaged over each edge's carriers at 300 K", "program": "The DFT code and BoltzTraP2 26.3.1", "known_error": "In our tests against HSE06 with spin–orbit coupling, r²SCAN's mean masses were 8% off for the electrons of 12 semiconductors and 13% off for the holes of nine, which were mostly too light."}, "notes": ["A carrier's mass is the harmonic mean over directions.", "The distance to the next band is the least at one k-point, among the states within 0.1 eV of the edge.", "Spin–orbit coupling on its heavy atoms can change the masses markedly.", "Coordinates of k are in the reciprocal axes of the conventional cell.", "The remaining notes are on the crystal's structure and ground state.", "The gap in r²SCAN+rVV10 is typically 20 to 30% too narrow, by our tests.", "With spin–orbit coupling a gap in r²SCAN+rVV10 is usually too narrow, so it needn't be nearer the real one than the gap without."], "structure": {"cell": {"a": 5.805, "c": 13.158}, "sites": [["Au", "4e", 0, 0, 0.1083], ["In", "4d", 0, 0.5, 0.25], ["Se", "8i", 0.2061, 0.2061, 0.3745]], "relaxed_in": "r²SCAN+rVV10", "starting_structure": "a calculated one from the Open Quantum Materials Database"}, "values": {"electron_mass_mₑ": 0.42, "electron_masses_by_direction_mₑ": {"in the ab plane": 0.42, "along c": 0.41}, "electron_density_of_states_mass_mₑ": 0.4, "effective_density_of_conduction_states_at_300_K_per_cm3": 6.3e+18, "conduction_bottom_at": "Γ", "distance_to_the_next_conduction_band_eV": 1.1, "hole_mass_mₑ": 1.3, "hole_masses_by_direction_mₑ": {"in the ab plane": 3.4, "along c": 0.57}, "hole_density_of_states_mass_mₑ": 3.8, "effective_density_of_valence_states_at_300_K_per_cm3": 1.9e+20, "valence_top_at": "near k = (0.21, 0, 1)", "distance_to_the_next_valence_band_eV": 0.45}, "ground_state": {"method": "r²SCAN+rVV10", "program": "dft", "energy_above_hull_meV_per_atom": 16, "magnetic_order": "none"}, "run_times": {"this_property": ["r²SCAN+rVV10 single point with band energies, 2 runs (8 atoms, 75 k-points): 11 s (bands at 1 k-point) and 15 s (bands at 30 k-points) on 4 vCPUs (AMD EPYC).", "r²SCAN+rVV10 single point with band energies, 5 runs (8 atoms, 75 k-points): from 14 s (bands at 139 k-points) to 26 s (bands at 320 k-points) on 16 vCPUs (AMD EPYC), summing to 1.7 min.", "BoltzTraP2, band interpolation and Boltzmann transport (8 atoms, 3 bands, 563 irreducible k-points): 19 s on 4 vCPUs (AMD EPYC).", "Together these used 31 vCPU-minutes."]}}